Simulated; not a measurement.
{"formula": "CsLiN2H4S2O6", "space_group": "P-1", "property": "Seebeck coefficient against doping and temperature", "of": {"carriers": "holes"}, "method": {"name": "Boltzmann equation at a constant relaxation time, on HSE06's bands with spin–orbit coupling, as our own script fitted them to its levels and r²SCAN's", "program": "The DFT code and BoltzTraP2 26.3.1", "known_error": "In our only tests with gaps over 1 eV in r²SCAN, on three oxides and TiCoSb, whose gaps reach 2.2 eV, it fell short of all 14 measured coefficients, typically by a third. Our checks add no k-points between the lines that a note describes, so a value can occasionally be off by several times what they show, above all where many bands cross near an edge, as in a supercell."}, "notes": ["Each mass is that of one parabolic band with as many holes and the same conductivity or Seebeck coefficient.", "While one sign of carrier conducts, the coefficient depends on how the relaxation time changes with energy, and not on its length. The second set of values has scattering in proportion to the density of states, which in doped crystals missed measurements by more, nearly always falling short, and sometimes had the wrong sign.", "Doping only moves the Fermi level in the static crystal's bands, which is crude at 10²¹ per cm³. Phonon drag and polarons are left out, and whether the crystal can be so doped or so heated isn't calculated.", "The remaining notes are on the crystal's structure and ground state.", "The gap in r²SCAN is typically 20 to 30% too narrow, by our tests."], "caution": "Some of these results are doubtful; see the notes after them.", "values": {"net_doping_per_cm3": [1e+18, 1e+19, 1e+20, 1e+21], "seebeck_coefficient_microvolt_per_K": {"300 K": [715, 517, 318, 120], "600 K": [772, 573, 375, 177], "900 K": [806, 608, 409, 211]}, "seebeck_coefficient_with_scattering_by_density_of_states_microvolt_per_K": {"300 K": [708, 510, 312, 106], "600 K": [747, 549, 350, 146], "900 K": [778, 579, 380, 179]}, "seebeck_coefficient_by_axis_microvolt_per_K": {"best conducting": {"300 K": [714, 516, 316, 110], "600 K": [757, 559, 360, 158], "900 K": [790, 591, 392, 193]}, "second": {"300 K": [718, 520, 328, 199], "600 K": [835, 636, 439, 245], "900 K": [859, 661, 462, 262]}, "third": {"300 K": [729, 531, 337, 195], "600 K": [839, 641, 443, 249], "900 K": [858, 660, 461, 261]}}, "conductivity_over_relaxation_time_1e18_per_ohm_m_s": {"300 K": [0.0034, 0.034, 0.33, 2.9], "600 K": [0.0022, 0.022, 0.22, 1.9], "900 K": [0.0015, 0.015, 0.15, 1.4]}, "conductivity_over_relaxation_time_by_axis_1e18_per_ohm_m_s": {"best conducting": {"300 K": [0.0089, 0.089, 0.88, 7.7], "600 K": [0.0054, 0.054, 0.53, 4.6], "900 K": [0.0034, 0.034, 0.34, 3.0]}, "second": {"300 K": [0.00083, 0.0083, 0.08, 0.67], "600 K": [0.00078, 0.0078, 0.078, 0.79], "900 K": [0.0007, 0.007, 0.07, 0.69]}, "third": {"300 K": [0.00044, 0.0044, 0.042, 0.36], "600 K": [0.00044, 0.0044, 0.044, 0.44], "900 K": [0.00039, 0.0039, 0.039, 0.39]}}, "fermi_level_below_the_valence_band_top_eV": {"300 K": [-0.16, -0.1, -0.04, 0.03], "600 K": [-0.38, -0.26, -0.14, -0.01], "900 K": [-0.61, -0.44, -0.26, -0.07]}, "conductivity_mass_in_electron_masses": {"300 K": [8.3, 8.3, 8.4, 9.6], "600 K": [13, 13, 13, 15], "900 K": [19, 19, 19, 21]}, "seebeck_mass_in_electron_masses": {"300 K": [5.6, 5.6, 5.5, 4.5], "600 K": [4.3, 4.3, 4.3, 3.9], "900 K": [3.8, 3.8, 3.7, 3.5]}, "highest_power_factor_over_relaxation_time_1e10_W_per_m_K2_s": {"300 K": 5.1, "600 K": 6.1, "900 K": 6.0}, "doping_at_that_power_factor_per_cm3": {"300 K": 5e+20, "600 K": 8e+20, "900 K": 1e+21}, "seebeck_coefficient_at_that_power_factor_microvolt_per_K": {"300 K": 186, "600 K": 193, "900 K": 211}, "gap_of_these_bands_eV": 7.27}, "structure": {"cell": {"a": 5.524, "b": 7.889, "c": 9.917, "alpha": 75.34, "beta": 76.34, "gamma": 87.4}, "sites": [["Cs", "2i", 0.1919, 0.2514, 0.0885], ["Li", "2i", 0.3537, 0.1123, 0.7092], ["N", "2i", 0.1352, 0.605, 0.3489], ["N", "2i", 0.1507, 0.8444, 0.5512], ["H", "2i", 0.0224, 0.4655, 0.6391], ["H", "2i", 0.1099, 0.7731, 0.4857], ["H", "2i", 0.1926, 0.9708, 0.4945], ["H", "2i", 0.2827, 0.5244, 0.3606], ["S", "2i", 0.1976, 0.7429, 0.1882], ["S", "2i", 0.3941, 0.7595, 0.6127], ["O", "2i", 0.0237, 0.1481, 0.8138], ["O", "2i", 0.2439, 0.6482, 0.0764], ["O", "2i", 0.3234, 0.5784, 0.6866], ["O", "2i", 0.3858, 0.2271, 0.507], ["O", "2i", 0.4173, 0.8417, 0.1849], ["O", "2i", 0.4265, 0.867, 0.708]], "relaxed_in": "r²SCAN", "starting_structure": "a measured one from the Crystallography Open Database"}, "ground_state": {"method": "r²SCAN", "program": "dft", "energy_above_hull_meV_per_atom": 73, "magnetic_order": "none"}, "notes_on_the_results": {"notes": ["The holes are so heavy that they may hop rather than move in bands, which the calculation assumes.", "The bands are r²SCAN's, corrected by a fit to HSE06's own levels at 37 k-points. Near the edges the fit misses a point that is left out of it by about 7 meV, on average.", "The bands have a gap of 7.27 eV, against a gap of 6.18 eV in r²SCAN with spin–orbit coupling.", "Within 0.3 eV of their top, the valence bands have maxima at the zone-boundary point k = (0, 0.5, 0.5) (one valley), at the zone-boundary point k = (0, 0, 0.5) (one valley, 0.10 eV lower) and at the zone-boundary point k = (0, 0.5, 0.5) (one valley, 0.29 eV lower). Here k is in the reciprocal axes of the conventional cell. Valleys with a barrier of under 15 meV between them count as one. Where two bands cross, the interpolation can make the crossing look like a valley.", "The sums count the calculated bands' states within 1.2 eV of the band edges, with BoltzTraP2's limit on the Fermi function's argument (fd._FD_XMAX) set to 60. For the second set, our script finds the mean squared velocity at each energy in bins of 0.005 meV, on up to eight randomly shifted k-meshes.", "BoltzTraP2 interpolated the bands from 556 k-points that symmetry leaves distinct, and misses further points near the edges by about 1 meV. The crystal's lattice planes lie up to 9.3 Å apart, so each k-point near a band edge was put on a line of 12 across the zone, at right angles to those planes. As a check, the sums were repeated with lines of half as many, and with a Fourier series that is smoother from one line to the next, each time with other random shifts. That changes the given tables of Seebeck coefficients and conductivities by 3% or less, with a coefficient's size taken as at least 86 μV/K and at most 500.", "The values without an axis are for grains of all orientations side by side. In so low a symmetry the axes are the conductivity's principal ones, which are found anew at each doping and temperature. It can conduct under 5% as well along the third as it does at best, so the coefficient there is of little use.", "The highest power factor is sought among the dopings of 10¹⁷ to 10²¹ per cm³ that give the coefficient the carriers' own sign, and leave the Fermi level within 0.5 eV of the gap. At 900 K it is still rising at one of those limits."]}, "run_times": {"this_property": ["r²SCAN+SOC single point with band energies, 6 runs (32 atoms, 24 k-points): from 24 s (bands at 43 k-points) to 2.2 min (bands at 54 k-points) on 16 vCPUs, summing to 5.4 min.", "Gaussian-process model of a hybrid's correction to the bands, 3 runs: 1 to 2 s each on 4 vCPUs (AMD EPYC), summing to 5 s.", "HSE06+SOC single point with band energies, 3 runs (32 atoms, 12 k-points, light settings): from 1.8 min (bands at 12 k-points) to 2.0 min (bands at 9 k-points) on 32 vCPUs (Intel Xeon), summing to 5.6 min.", "r²SCAN+SOC single point with band energies, 4 runs (32 atoms, 24 k-points): from 73 s (bands at 99 k-points) to 3.9 min (bands at 100 k-points) on 16 vCPUs (Intel Xeon), summing to 11 min.", "BoltzTraP2, band interpolation and Boltzmann transport, 3 runs (32 atoms, 10 bands): from 14 s (391 irreducible k-points) to 22 s (556 irreducible k-points) on 4 vCPUs (AMD EPYC), summing to 52 s.", "BoltzTraP2, band interpolation and search for valleys (32 atoms, 10 bands, 164 irreducible k-points): 5 s on 4 vCPUs (AMD EPYC).", "Together these used 7.5 vCPU-hours."]}}